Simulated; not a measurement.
{"formula": "MnBrF", "space_group": "P2_1/m", "property": "one free layer's structure and bands, and the energy to peel it off the crystal", "method": {"name": "r²SCAN+U+rVV10 (U = 1.7 eV on Mn), with HSE06 for the gap that is marked so", "program": "dft", "known_error": "Layers with moments or a Hubbard U are all but untested against measurement, and in our tests of r²SCAN+rVV10 on others its exfoliation energies lay within the wide scatter of measurements for three crystals and 35% under the one measurement for a fourth, the gaps of 11 monolayers were on average a fifth narrower than tunnelling spectra give on a substrate (which itself narrows them), and the ionisation energies of three dichalcogenides were within 0.15 eV of the usual values on a substrate, so that with the narrow gaps their affinities came out 0.4 to 0.6 eV too large, while wide-gap BN's ionisation energy was 1.5 eV too small. Those tests were all without HSE06."}, "notes": ["The gap is called direct or indirect in the zone of the layer's magnetic cell.", "X lies along the layer's a, and Y along its b.", "The layer's gap and levels depend on the Hubbard U, and on the program: in our tests on three such layers, two programs' gaps differed by 0.03 to 0.5 eV.", "The layer's values leave out spin–orbit coupling.", "The free layer keeps the order of spins that it has within the crystal, and no other was tried.", "The shortest contact between the crystal's layers is Br–F.", "The layer was relaxed with about 14 Å of vacuum between its images, keeping its symmetry, and wasn't tested for distortions or unstable vibrations. Its cell is converged to about 0.3% by its stress, with any steps made between relaxations in fixed cells.", "The space group and the ground state are the bulk crystal's, as are the sizes of the errors in the later notes, though their warnings about the method hold for the layer too.", "The remaining notes are on the crystal's structure and ground state.", "In our tests on five chlorides and bromides, the gap in r²SCAN with a U was up to 1.5 eV too narrow. We have tested no fluoride, whose gap may be several eV too narrow.", "r²SCAN+U+rVV10 can choose the wrong magnetic order, or give one to a crystal that really has none."], "caution": "Some of these results are doubtful; see the notes after them.", "structure": {"free_layer": {"layer_group_in_its_standard_setting": "p2_1/m11", "cell": {"a": 3.627, "b": 11.861, "gamma": 90.0}, "columns": ["element", "x", "y", "height_Å", "moment_within_its_sphere_μB"], "atoms": [["Mn", 0.25, 0.3686, -0.015, 4.21], ["Mn", 0.25, 0.8686, -0.015, -4.21], ["Mn", 0.75, 0.1314, 0.015, 4.21], ["Mn", 0.75, 0.6314, 0.015, -4.21], ["Br", 0.75, 0.4621, -1.685, 0.02], ["Br", 0.75, 0.9621, -1.685, -0.02], ["Br", 0.25, 0.0379, 1.685, 0.02], ["Br", 0.25, 0.5379, 1.685, -0.02], ["F", 0.25, 0.2031, -0.79, 0.08], ["F", 0.25, 0.7031, -0.79, -0.08], ["F", 0.75, 0.2969, 0.79, 0.08], ["F", 0.75, 0.7969, 0.79, -0.08]], "relaxed_in": "r²SCAN+U+rVV10 (U = 1.7 eV on Mn)"}, "bulk_crystal": {"cell": {"a": 5.931, "b": 3.627, "c": 6.157, "beta": 111}, "sites": [["Mn", "2e", 0.2357, 0.25, 0.4943], ["Br", "2e", 0.6827, 0.25, 0.7953], ["F", "2e", 0.8545, 0.25, 0.3674]], "relaxed_in": "r²SCAN+U+rVV10 (U = 1.7 eV on Mn)", "starting_structure": "a calculated one from the Alexandria database"}}, "values": {"exfoliation_energy_meV_per_Å2": 12.9, "exfoliation_energy_meV_per_atom": 46, "exfoliation_energy_from_a_better_stacking_meV_per_Å2": 13.5, "layer_band_gap_eV": 4.18, "layer_gap_is_direct": null, "layer_least_direct_gap_eV": 4.18, "layer_least_direct_gap_at": "Γ", "layer_band_gap_hse06_eV": 4.91, "layer_ionisation_energy_eV": 6.77, "layer_electron_affinity_eV": 2.59, "layer_magnetic_order": "antiferromagnetic", "layer_thickness_between_outermost_nuclei_Å": 3.37, "layer_strain_when_freed_percent": 0.0, "layer_spacing_in_the_crystal_Å": 5.75, "shortest_contact_between_layers_Å": 3.3}, "ground_state": {"method": "r²SCAN+U+rVV10", "program": "dft", "energy_above_hull_meV_per_atom": 55, "magnetic_order": "antiferromagnetic"}, "notes_on_the_results": {"notes": ["By an estimate from runs of rigid layers, the crystal would gain 0.6 meV/Å² by sliding its layers to another stacking.", "The layer's gap comes out indirect, with its valence top at Y and its conduction bottom at Γ, but by under 0.1 eV, too little for the method to settle.", "In HSE06, by the DFT code, at the same positions and without spin–orbit coupling, the layer's gap is 4.91 eV. The crystal's gap in HSE06 is 4.55 eV.", "The cell given is the layer's magnetic one, with 2 times the area of its chemical cell."]}, "run_times": {"this_property": ["r²SCAN+U+rVV10 single point, 32 runs (12 atoms, 70 k-points, spin-polarised): 4 to 20 s each on 16 vCPUs, summing to 4.2 min.", "r²SCAN+U+rVV10 single point, 2 runs (12 atoms, 14 k-points, spin-polarised, cell with vacuum): 20 to 30 s each on 4 vCPUs (Intel Xeon).", "r²SCAN+U+rVV10 relaxation in a fixed cell, 3 runs (12 atoms, 14 k-points, spin-polarised, cell with vacuum): from 11 s (6 steps) to 11 s (4 steps) on 16 vCPUs (Intel Xeon), summing to 33 s.", "r²SCAN+U+rVV10 single point with band energies, 2 runs (12 atoms, 14 k-points, spin-polarised, cell with vacuum): 19 s (bands at 25 k-points) and 28 s (bands at 37 k-points) on 16 vCPUs (Intel Xeon).", "HSE06 single point with band energies (12 atoms, 10 k-points, bands at 2 k-points, spin-polarised, cell with vacuum): 29 s on 32 vCPUs (Intel Xeon).", "HSE06 single point with band energies (12 atoms, 30 k-points, bands at 2 k-points, spin-polarised): 17 s on 16 vCPUs (Intel Xeon).", "Together these used 1.9 vCPU-hours."]}}